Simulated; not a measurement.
{"property": "migration barrier, by several methods", "host": "ZnTe", "host_structure": "zinc-blende", "defect": "interstitial Mn", "charge": 1, "unpaired_electrons": 4, "definition": "The highest point of the lowest path that was found on which the guest can travel without end in at least one direction, counted from the defect's lowest form (a form is a relaxed local minimum), at a fixed charge and spin. As for diffusion in equilibrium, the path needn't pass through that form, though a guest that starts there has to get out of it first. The guest may take a host atom's site while that atom stays beside it (within 3.3 Å for the lowest form, unless the path has a lower one, and about 4.7 Å on the way, or 0.3 Å more in the larger cell). It leaves out the energy to form the defect, and any trapping at others. That path is r²SCAN's, for travel in all three dimensions. A rough first look in r²SCAN tried the charges +3, +2, +1 and 0, and set aside +3, for which it had no lowest form that held its carriers. This one was taken as the lowest of the rest over part of the gap. It needn't be the stable one at a given Fermi level.", "in_every_method": "The structures are r²SCAN's, in fixed supercells on the host's r²SCAN lattice, and the other methods' values are at those. A method shares the doubts of those that it builds on. There is no zero-point, thermal or spin–orbit term, and the two functionals have no added dispersion term. The number of unpaired electrons is held. A charged cell has a uniform background, and no correction, which would nearly cancel in a barrier.", "check_against_measurements": "Only the two functionals were set against measurements of anything like this defect. The search can miss a lower form or path, which no later method would mend, and a measured barrier can include trapping or be along a harder direction.", "methods": [{"method": "r²SCAN", "program": "dft", "how": "Plane-wave PAW DFT, on the host's r²SCAN lattice, with the supercell fixed and all atoms free. Forms were relaxed from many starts and joined by climbing-image elastic bands, in r²SCAN at 420 eV, in 64 sites with 2×2×2 k-points. The search then went on from its low forms and hops in 128 sites with one mean-value k-point. In all it took 146 relaxations and 79 bands in r²SCAN. r²SCAN's barrier is from single points on the deciding structures, at 520 eV with 2×2×2 k-points. Those runs were made earlier, and aren't among the times below.", "known_error": "It missed 10 loosely measured barriers of interstitials, most in nitrides, by 0.43 eV on average (at worst 1.15 too low).", "barrier_eV": 0.41}, {"method": "HSE06", "program": "dft", "how": "r²SCAN's value, plus the change from r²SCAN to HSE06 in self-consistent single points, in 64 sites at 520 eV with 2×2×2 k-points.", "known_error": "With its own structures it did about as well as r²SCAN on those.", "barrier_eV": 0.47}, {"method": "RPA+ on r²SCAN's orbitals", "program": "dft", "how": "r²SCAN's value, plus the change from r²SCAN to exact exchange with random-phase correlation and a local short-range correction, evaluated once on r²SCAN's orbitals. That is for the whole cell of 64 sites at 500 eV, without the cores' correlation, at the one k-point (½, ½, 0).", "known_error": "It wasn't checked on this sort of defect, and was no nearer than r²SCAN to other guests' measured barriers. Another k-point moved its change by up to 0.24 eV in a test with a small gap, and by 0.03 or less in four others.", "barrier_eV": 0.44, "each_run_with_its_scf": ["80.8 minutes on 60 vCPUs, with 40 GiB", "69.2 minutes on 60 vCPUs, with 40 GiB"]}, {"method": "RPA+ on HSE06's orbitals", "program": "dft", "how": "HSE06's value, plus the change from HSE06 to exact exchange with random-phase correlation and a local short-range correction, evaluated once on HSE06's orbitals. That is for the whole cell of 64 sites at 500 eV, without the cores' correlation, at the one k-point (½, ½, 0).", "known_error": "It wasn't checked on this sort of defect, and was no nearer than r²SCAN to other guests' measured barriers. Other k-points moved its change by up to 0.05 eV in five hops in Si and Ge.", "barrier_eV": 0.48, "each_run_with_its_scf": ["110.5 minutes on 60 vCPUs, with 58 GiB", "118.0 minutes on 60 vCPUs, with 58 GiB"]}, {"method": "CCSD(T) embedded in RPA+", "program": "dft", "how": "The value in RPA+ on HSE06's orbitals, plus the change when coupled cluster with singles, doubles and perturbative triples replaces it for a region around the defect, in the same cell and at the same k-point. It keeps about 8 to 11 virtual natural orbitals for each occupied one, with an MP2 correction for more. The rest of the crystal stays in RPA+.", "known_error": "It wasn't checked on this sort of defect, and was no nearer than r²SCAN to other guests' measured barriers. A larger region or more virtual orbitals moved it by up to 0.03 eV in five simple closed-shell hops.", "why_null": "It wasn't run, since a region of whole shells, with all the nearest neighbours of the atoms that change, would have over about 33 occupied orbitals, the limit that was set for these machines' memory.", "barrier_eV": null}], "structures": {"about": "r²SCAN's places in the smaller cell, in Å, of the atoms near the change, at the minimum and then at the saddle, where like atoms are paired by nearness. The saddle needn't lie beside the minimum, so the arrows needn't show a single hop, and an atom's periodic image may be nearer to the guest than the place that is shown.", "unit_cell_ang": [[6.114, 0.0, 0.0], [0.0, 6.114, 0.0], [0.0, 0.0, 6.114]], "supercell_ang": [[0.0, 0.0, 12.228], [12.228, 0.0, 0.0], [0.0, 12.228, 0.0]], "atoms": ["Mn 0.00 0.00 0.00 → -1.88 0.65 -0.65", "Zn -1.49 1.46 -1.46 → 0.28 -0.16 0.16", "Te 1.58 -1.58 1.58 → 1.67 -1.68 1.68", "Te 1.74 1.47 -1.47 → 1.70 1.43 -1.43", "Te -1.47 1.47 1.74 → -1.50 1.56 1.82", "Te -1.47 -1.74 -1.47 → -1.50 -1.82 -1.56", "Zn -3.03 -0.27 -3.03 → -3.01 -0.21 -3.09", "Te -4.44 1.40 -1.40 → -4.46 1.41 -1.41", "Zn -3.02 3.03 0.27 → -3.01 3.10 0.22", "Zn 0.26 3.02 -3.02 → 0.12 2.93 -2.93", "Te -1.40 1.40 -4.44 → -1.42 1.40 -4.46", "Te -1.40 4.44 -1.40 → -1.42 4.47 -1.39"]}, "run_times": ["r²SCAN single point, in the DFT code, 2 runs (65 atoms): 76 to 91 s each on 16 vCPUs (AMD EPYC).", "HSE06 single point, in the DFT code, 2 runs (65 atoms): 717 to 734 s each on 16 vCPUs (AMD EPYC).", "RPA+ single point on r²SCAN's orbitals, in the DFT code, 2 runs (65 atoms): 4,152 to 4,846 s each on 60 vCPUs (AMD EPYC, Intel Xeon).", "RPA+ single point on HSE06's orbitals, in the DFT code, 2 runs (65 atoms): 6,631 to 7,085 s each on 60 vCPUs (Intel Xeon)."]}